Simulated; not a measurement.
{"formula": "Cs2In2(Te4O10)(TeO3)2", "space_group": "P-1", "property": "relaxed structure and formation energy", "method": {"name": "r²SCAN", "program": "our DFT code", "known_error": "On oxides and halides in our tests, it missed measured formation enthalpies by 0.07 eV per atom and volumes by 1% on average. Its competing phases and elements may have used any of our builds. Put on one zero, their energies agreed within 0.13 meV per atom in nine of ten, but about one magnetic run in fifty ended in another state."}, "notes": ["A learned potential took the relaxation's first steps, and DFT finished it. No distortion of lower symmetry was looked for, except any that an order of spins or orbitals brings, so the crystal may be unstable against one.", "The values with spin–orbit coupling rest on a further run, with no atom moved. All the others leave it out. In our tests on six compounds, our DFT code and VASP differed by 0.01 eV per atom on average in the coupling's effect on the formation energy.", "The hull is built from a list of measured and predicted phases of these elements, in the same method. Most of those were relaxed by a learned potential and then loosely by DFT, which in a few left the potential's cell as it was.", "A label such as In1 counts that element's sites, in the structure's order.", "The formation energy is relative to bcc Cs, tetragonal In, trigonal Te and O₂ molecules.", "Our list of phases has no other structure of this formula, so none was compared.", "The gap in r²SCAN is typically 20 to 30% too narrow, by our tests."], "structure": {"cell": {"a": 5.831, "b": 7.849, "c": 11.349, "alpha": 79.27, "beta": 89.44, "gamma": 70.03}, "sites": [["Cs", "2i", 0.1743, 0.6128, 0.3385], ["In", "1a", 0, 0, 0], ["In", "1f", 0.5, 0, 0.5], ["Te", "2i", 0.0721, 0.8276, 0.6524], ["Te", "2i", 0.2191, 0.5136, 0.9206], ["Te", "2i", 0.4856, 0.0227, 0.1655], ["O", "2i", 0.1108, 0.4708, 0.1016], ["O", "2i", 0.1683, 0.222, 0.4278], ["O", "2i", 0.1724, 0.7611, 0.9194], ["O", "2i", 0.2278, 0.5778, 0.7341], ["O", "2i", 0.2413, 0.127, 0.9025], ["O", "2i", 0.2761, 0.8928, 0.1477], ["O", "2i", 0.2884, 0.8168, 0.5296], ["O", "2i", 0.4076, 0.0775, 0.6733]], "relaxed_in": "r²SCAN", "before_relaxation": {"source": "a measured one from the Crystallography Open Database", "space_group": "P-1", "cell": {"a": 5.808, "b": 7.746, "c": 11.288, "alpha": 79.55, "beta": 89.42, "gamma": 69.38}, "sites": [["Cs", "2i", 0.1813, 0.61, 0.3391], ["In", "1a", 0, 0, 0], ["In", "1f", 0.5, 0, 0.5], ["Te", "2i", 0.0766, 0.8259, 0.6523], ["Te", "2i", 0.2215, 0.5085, 0.9205], ["Te", "2i", 0.4861, 0.0241, 0.1659], ["O", "2i", 0.1107, 0.465, 0.1026], ["O", "2i", 0.1648, 0.2218, 0.4293], ["O", "2i", 0.184, 0.7561, 0.9228], ["O", "2i", 0.2338, 0.5731, 0.7342], ["O", "2i", 0.2395, 0.1287, 0.9023], ["O", "2i", 0.2743, 0.8955, 0.1481], ["O", "2i", 0.2936, 0.8137, 0.5306], ["O", "2i", 0.4068, 0.0767, 0.6727]]}}, "values": {"formation_energy_eV_per_atom": -1.395, "energy_above_hull_meV_per_atom": 0, "cohesive_energy_eV_per_atom": 3.9, "band_gap_eV": 3.55, "gap_is_direct": false, "least_direct_gap_eV": 3.6, "density_g_per_cm3": 5.26, "volume_Å3_per_atom": 18.42, "magnetic_order": "none", "formation_energy_with_spin_orbit_eV_per_atom": -1.382, "band_gap_with_spin_orbit_eV": 3.53, "least_direct_gap_with_spin_orbit_eV": 3.58, "dimensions_of_bonding": 3, "is_polar": false, "nearest_neighbours_Å": {"Te–O": 1.86, "In–O": 2.16, "Cs–O": 2.99}, "neighbours": {"Cs": "10 O at 2.99 to 3.80 Å [1 more O at 3.97 Å]", "In1 and In2": "6 O at 2.16 to 2.17 Å [InO₆ octahedron, angles 87 to 93°]", "Te1 and Te3": "3 O at 1.86 to 1.91 Å [TeO₃ trigonal pyramid]", "Te2": "4 O at 1.86 to 2.14 Å", "O1": "2 Te at 1.90 and 2.14 Å (102° apart) and 1 Cs at 3.17 Å", "O2 and O7": "1 Te at 1.86 Å, 1 In at 2.16 to 2.17 Å (Te–O–In 120 to 121°) and 2 Cs (1 at 3.06 to 3.12 and 1 at 3.48 to 3.80 Å)", "O3": "1 Te at 1.86 Å and 1 In at 2.17 Å (Te–O–In 147°)", "O4": "2 Te at 1.91 and 2.09 Å (119° apart) and 2 Cs at 3.36 and 3.45 Å", "O5 and O8": "1 Te at 1.87 to 1.88 Å, 1 In at 2.17 Å (Te–O–In 119 to 137°) and 1 Cs at 3.42 to 3.49 Å", "O6": "1 Te at 1.87 Å, 1 In at 2.17 Å (Te–O–In 119°) and 1 Cs at 2.99 Å"}, "shortest_distances_of_other_pairs_Å": {"Cs–Te": 4.15}, "lowest_mixture_of_other_formulas": [{"formula": "In2(TeO3)3", "space_group": "Pnma", "share_of_atoms": 0.538, "formation_energy_eV_per_atom": -1.386, "structure_is_from": "the Materials Project"}, {"formula": "Cs2Te4O9", "space_group": "I-42d", "share_of_atoms": 0.288, "formation_energy_eV_per_atom": -1.327, "structure_is_from": "the Materials Project"}, {"formula": "Cs2Te2O5", "space_group": "Pbca", "share_of_atoms": 0.173, "formation_energy_eV_per_atom": -1.461, "structure_is_from": "the Materials Project"}], "energy_above_that_mixture_meV_per_atom": -13}, "measured": ["Measured at 298 K: a = 5.808 Å, b = 7.746 Å, c = 11.288 Å, α = 79.55°, β = 89.42° and γ = 69.38° (Bae et al., Inorganic Chemistry, 2014; COD 4341257). The relaxed volume is 2.6% larger. In the measured cell, the relaxed fractional coordinates put every atom within 0.08 Å of its measured place.", "Measured: volume 17.95 Å³/atom (298 K, diffraction)."], "notes_on_the_results": {"notes": ["Through its 6 O, each In shares corners with 6 Te. Through its 3 O, Te1 shares corners with 2 In and 1 Te (Te–O–Te 119°). Through its 4 O, Te2 shares an edge with 1 Te, and corners with 1 In and 1 Te (Te–O–Te 119°). Through its 3 O, Te3 shares corners with 3 In. That count leaves out Cs.", "No moments survive from a start with parallel spins.", "The band gap is indirect, from a point near k = (0.22, 0.54, 0.47) to a point near k = (0.5, 0.3, 0.33). The least direct gap lies at a point near k = (0.43, 0.62, 0.54). Here k is in the reciprocal axes of the conventional cell."]}, "run_times": {"relaxation_and_ground_state": ["The learned potential PET-MAD, first guess at the structure, which DFT may not use (26 atoms): 19 s on 4 vCPUs (Intel Xeon).", "Our DFT code, r²SCAN single point, 2 runs (26 atoms): 10 s (24 k-points, spin-polarised) and 14 s (100 k-points) on 16 vCPUs (AMD EPYC).", "Our DFT code, r²SCAN single point (26 atoms, 18 k-points): 13 s on 4 vCPUs (AMD EPYC).", "Our DFT code, r²SCAN relaxation (26 atoms, 24 k-points, 7 steps): 12 s on 16 vCPUs (AMD EPYC).", "Our DFT code, r²SCAN single point with band energies, 4 runs (26 atoms, 24 k-points): from 7 s (bands at 15 k-points) to 26 s (bands at 111 k-points) on 16 vCPUs, summing to 53 s.", "Our DFT code, r²SCAN+SOC single point with band energies (26 atoms, 18 k-points, bands at 16 k-points): 21 s on 16 vCPUs (AMD EPYC).", "Together these used 31 vCPU-minutes."]}}